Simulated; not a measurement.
{"formula": "HfRhAl5", "space_group": "P4/mmm", "property": "orbital make-up of the electronic states", "method": {"name": "r²SCAN, with Löwdin's projections of the states", "program": "our DFT code", "known_error": "In our tests on 61 crystals, our DFT code and VASP agreed within 0.05 eV on a centre and 1 point on a share nine times in ten, but another choice of orbitals often changes a share by 10 to 60% of itself, and typically moves a centre by 0.1 eV, or by 0.3 for an early metal's d and 0.7 for a metal's p."}, "notes": ["Our DFT code projects the states on free atoms' orbitals, made orthogonal by Löwdin's method, and our own script averages over energy, so counts and shares are approximate.", "A shell's centre is the mean energy of the middle 80% of its filled states, over all its element's atoms, and its marks are the means around their 10% and 90% points. Its count includes its share of the bonds, so a formally empty shell has one too.", "Energies are from the Fermi level, and states are counted down to −12 eV, or −17 for Hf 5d and Al 3p. A shell may have gaps between its marks, so its centre is a mean and needn't be a level. Weight in a distant band can pull a mark far out, and the centre too.", "Densities of states are of both spins, and are converged to about 5%, except beside narrow peaks and in dips. Those at the Fermi level are averaged over about 0.1 eV, so beside a steep edge they take in its tail.", "The rest of the states lies in shells that aren't named, such as most elements' outer s, or in no orbital, as between the atoms. Most metals' empty p shells aren't projected on, so their neighbours' counts and shares take in part of that weight.", "These states are calculated without spin–orbit coupling, which would split Hf 5d."], "structure": {"cell": {"a": 4.17, "c": 6.704}, "sites": [["Hf", "1a", 0, 0, 0], ["Rh", "1b", 0, 0, 0.5], ["Al", "1c", 0.5, 0.5, 0], ["Al", "4i", 0, 0.5, 0.2961]], "relaxed_in": "r²SCAN", "starting_structure": "a calculated one from the Alexandria database"}, "values": {"filled_shells": {"Hf 5d": {"electrons_per_atom": 3.5, "centre_eV": -2.89, "lower_mark_eV": -6.3, "upper_mark_eV": -0.7}, "Rh 4d": {"electrons_per_atom": 8.6, "centre_eV": -3.79, "lower_mark_eV": -5.5, "upper_mark_eV": -1.9}, "Al 3p": {"electrons_per_atom": 2.1, "centre_eV": -4.04, "lower_mark_eV": -7.9, "upper_mark_eV": -1.1}}, "states_at_the_fermi_level_per_eV_per_atom": 0.29, "mean_states_per_eV_per_atom_in_ranges_from_the_fermi_level": {"−1.5 to 0 eV": 0.31, "−0.3 to 0 eV": 0.26, "0 to 0.3 eV": 0.31, "0 to 1.5 eV": 0.42}, "shares_at_the_fermi_level_percent": {"Al 3p": 42, "Hf 5d": 30, "Rh 4d": 12, "the rest": 16}, "states_at_the_fermi_level_per_eV_per_atom_of_its_element": {"Hf 5d": 0.61, "Rh 4d": 0.24, "Al 3p": 0.17}}, "ground_state": {"method": "r²SCAN", "program": "our DFT code", "energy_above_hull_meV_per_atom": 13, "magnetic_order": "none"}, "notes_on_the_results": {"notes": ["Within 1.5 eV of the Fermi level the density of states, per eV and atom and averaged over about 0.1 eV, is highest (0.61) at +1.20 eV. Within 1.5 eV of the Fermi level it is lowest (0.23) at −0.30 eV."]}, "run_times": {"this_property": ["Our DFT code, r²SCAN single point with density of states (7 atoms, 486 k-points, 2,560-point k-mesh for the density of states): 24 s on 4 vCPUs (AMD EPYC)."]}}